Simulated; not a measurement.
{"formula": "Sc6Fe2Al", "space_group": "Immm", "property": "orbital make-up of the electronic states", "method": {"name": "r²SCAN, with Löwdin's projections of the states", "program": "our DFT code", "known_error": "In our tests on 61 crystals, our DFT code and VASP agreed within 0.05 eV on a centre and 1 point on a share nine times in ten, but another choice of orbitals often changes a share by 10 to 60% of itself, and typically moves a centre by 0.1 eV, or by 0.3 for an early metal's d and 0.7 for a metal's p."}, "notes": ["Our DFT code projects the states on free atoms' orbitals, made orthogonal by Löwdin's method, and our own script averages over energy, so counts and shares are approximate.", "A shell's centre is the mean energy of the middle 80% of its filled states, over all its element's atoms, and its marks are the means around their 10% and 90% points. Its count includes its share of the bonds, so a formally empty shell has one too.", "Energies are from the Fermi level, and states are counted down to −12 eV, or −17 for Sc 3d and Al 3p. A shell may have gaps between its marks, so its centre is a mean and needn't be a level. Weight in a distant band can pull a mark far out, and the centre too.", "Densities of states are of both spins, and are converged to about 5%, except beside narrow peaks and in dips. Those at the Fermi level are averaged over about 0.1 eV, so beside a steep edge they take in its tail.", "The rest of the states lies in shells that aren't named, such as most elements' outer s, or in no orbital, as between the atoms. Most metals' empty p shells aren't projected on, so their neighbours' counts and shares take in part of that weight.", "The d shell of Sc is wide enough to take in part of the neighbours' states, so its weight in the filled states and at the Fermi level can be too high.", "The remaining notes are on the crystal's structure and ground state.", "r²SCAN puts the magnetic metals Cr, Fe and Co too low in energy beside many of their compounds, so one that has been made can seem unstable, most of all where that element is among its competing phases.", "r²SCAN can give a metal moments that are too large, or that the real one lacks, and can choose the wrong order."], "values": {"filled_shells": {"Sc 3d": {"electrons_per_atom": 1.8, "centre_eV": -1.31, "lower_mark_eV": -3.1, "upper_mark_eV": -0.2}, "Fe 3d": {"electrons_per_atom": 6.9, "centre_eV": -2.31, "lower_mark_eV": -3.6, "upper_mark_eV": -0.9}, "Al 3p": {"electrons_per_atom": 2.9, "centre_eV": -1.83, "lower_mark_eV": -3.7, "upper_mark_eV": -0.6}}, "states_at_the_fermi_level_per_eV_per_atom": 0.77, "mean_states_per_eV_per_atom_in_ranges_from_the_fermi_level": {"−1.5 to 0 eV": 0.98, "−0.3 to 0 eV": 0.84, "0 to 0.3 eV": 0.85, "0 to 1.5 eV": 1.27}, "shares_at_the_fermi_level_percent": {"Sc 3d": 64, "Fe 3d": 15, "Al 3p": 3, "the rest": 17}, "states_at_the_fermi_level_per_eV_per_atom_of_its_element": {"Sc 3d": 0.74, "Fe 3d": 0.53, "Al 3p": 0.22}}, "structure": {"cell": {"a": 8.933, "b": 8.816, "c": 9.317}, "sites": [["Sc", "8l", 0, 0.2939, 0.2392], ["Sc", "8m", 0.2084, 0, 0.1842], ["Sc", "8n", 0.2804, 0.3147, 0], ["Fe", "4g", 0, 0.1301, 0], ["Fe", "4i", 0, 0, 0.3833], ["Al", "2b", 0, 0.5, 0.5], ["Al", "2d", 0.5, 0, 0.5]], "relaxed_in": "r²SCAN", "starting_structure": "a calculated one from the Alexandria database"}, "ground_state": {"method": "r²SCAN", "program": "our DFT code", "energy_above_hull_meV_per_atom": 54, "magnetic_order": "ferromagnetic"}, "notes_on_the_results": {"notes": ["Within 1.5 eV of the Fermi level the density of states, per eV and atom and averaged over about 0.1 eV, is highest (1.85) at +1.20 eV. Within 1.5 eV of the Fermi level it is lowest (0.77) at −0.05 eV."]}, "run_times": {"this_property": ["Our DFT code, r²SCAN single point with density of states (18 atoms, 6×6×6 k-mesh, 11×11×11 k-mesh for the density of states, spin-polarised): 2.6 min on 16 vCPUs (AMD EPYC)."]}}